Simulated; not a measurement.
{"formula": "C5H18Cl3N5O3RuS", "space_group": "P2_1", "property": "refractive index and optical absorption", "method": {"name": "r²SCAN+rVV10 by independent particles, moved to HSE06's gap, without excitons, local fields, phonons or spin–orbit coupling", "program": "dft", "known_error": "In our tests on three crystals of molecules or rare-gas atoms the refractive index was 6 to 9% too high, partly because their relaxed cells are denser than the measured ones."}, "notes": ["If this gap lies between the filled and the empty d levels of Ru, excitations within that shell can absorb light far below it.", "The onsets rest on HSE06's gap, which is too narrow in such crystals, and leave out excitons, which lower a real edge and so take back much of that error, or reverse it. In our two tests, that gap lay 0.3 and 0.4 eV above the measured edge of absorption.", "The remaining notes are on the crystal's structure and ground state.", "In a crystal of molecules, the gap in r²SCAN+rVV10 was typically 35 to 45% narrower than by G₀W₀ in our tests."], "caution": "Some of these results are doubtful; see the notes after them.", "structure": {"cell": {"a": 7.039, "b": 10.532, "c": 9.916, "beta": 91.88}, "sites": [["Ru", "2a", 0.2154, -0.0004, 0.3117], ["C", "2a", 0.2953, 0.9359, 0.0203], ["C", "2a", 0.3832, 0.9341, 0.8979], ["C", "2a", 0.3887, 0.5813, 0.0078], ["C", "2a", 0.4536, 0.5063, 0.1146], ["C", "2a", 0.4856, 0.577, 0.889], ["O", "2a", 0.1089, 0.4242, 0.4955], ["O", "2a", 0.1205, 0.0721, 0.6094], ["O", "2a", 0.3793, 0.2558, 0.7431], ["N", "2a", 0.0336, 0.5322, 0.8086], ["N", "2a", 0.193, 0.8003, 0.2844], ["N", "2a", 0.2534, 0.2002, 0.3199], ["N", "2a", 0.3605, 0.0039, 0.1268], ["N", "2a", 0.4815, 0.9666, 0.4128], ["H", "2a", -0.0006, 0.5898, 0.8876], ["H", "2a", 0.0906, 0.7712, 0.2156], ["H", "2a", 0.1309, 0.581, 0.7546], ["H", "2a", 0.0959, 0.4522, 0.8482], ["H", "2a", 0.1603, 0.2468, 0.3791], ["H", "2a", 0.1667, 0.8809, 0.0324], ["H", "2a", 0.1683, 0.7555, 0.3736], ["H", "2a", 0.3212, 0.7662, 0.2549], ["H", "2a", 0.2636, 0.6404, 0.0159], ["H", "2a", 0.3105, 0.2553, 0.8275], ["H", "2a", 0.3869, 0.2266, 0.3529], ["H", "2a", 0.2323, 0.2375, 0.2251], ["H", "2a", 0.3096, 0.195, 0.6872], ["H", "2a", 0.3251, 0.8778, 0.8147], ["H", "2a", 0.4395, 0.4044, 0.6422], ["H", "2a", 0.4372, 0.6331, 0.8028], ["H", "2a", 0.4629, 0.923, 0.5031], ["H", "2a", 0.563, 0.0456, 0.4308], ["S", "2a", 0.0655, 0.9968, 0.4909], ["Cl", "2a", 0.1205, 0.2586, 0.9895], ["Cl", "2a", 0.2627, 0.7342, 0.6047], ["Cl", "2a", 0.3294, 0.501, 0.2605]], "relaxed_in": "r²SCAN+rVV10", "starting_structure": "a measured one from the Crystallography Open Database"}, "values": {"refractive_index_at_long_wavelengths": 1.77, "electronic_permittivity": 3.12, "refractive_index_at_589_nm": 1.81, "refractive_index_at_589_nm_by_polarisation": {"along b": 1.69, "at 31° from a": 1.71, "at 29° from c": 2.0}, "birefringence_at_long_wavelengths": 0.265, "birefringence_at_589_nm": 0.312, "abbe_number": 24, "onset_of_direct_absorption_at_1_per_μm_eV": 4.11, "onset_above_band_gap_eV": 0.7, "onset_of_direct_absorption_at_10_per_μm_eV": 4.5, "direct_absorption_at_589_nm_per_μm": 0, "efficiency_of_an_ideal_solar_cell_0.5_μm_thick_by_direct_absorption_percent": 0.2}, "ground_state": {"method": "r²SCAN+rVV10", "program": "dft", "energy_above_hull_meV_per_atom": 160, "magnetic_order": "none"}, "notes_on_the_results": {"notes": ["Every transition is moved up by 1.29 eV, which makes the least direct gap 3.43 eV, as in HSE06. That is also its band gap, to within 0.02 eV.", "The transition across r²SCAN+rVV10's least direct gap, at Γ, is forbidden or nearly so: its Kane energy 2|p|²/m is under 0.01 eV. The first transition at that point whose mean Kane energy is 1 eV or more lies 1.11 eV higher.", "Direct absorption that is under 1 per μm, but can still matter in a thick piece, begins at the least direct gap of 3.43 eV.", "Some polarisation reaches 1 per μm at 3.46 eV, but from 3.52 to 4.09 eV none does, and only at 4.99 eV do they all. The first polarisation lies along b and the last at 46° from c, 90° apart. In between, the strongest absorption falls back to 0.00 per μm, at 3.75 eV.", "Up to 10 eV, the mean ε₂, smoothed by 0.1 eV, has 6 peaks, of which the lowest in energy and the most prominent are 5.5 at 4.6 eV, 2.8 at 6.5 eV, 2.7 at 7.7 eV and 3.1 at 9.2 eV.", "A weaker band lies below the main absorption, and the onset at 1 per μm may be either's."]}, "run_times": {"this_property": ["HSE06 single point with band energies (72 atoms, 16 k-points, bands at 4 k-points): 31 s on 32 vCPUs (AMD EPYC).", "r²SCAN+rVV10 single point with independent-particle optics (72 atoms, 24 k-points, 310 bands, k·p interpolation between the k-points): 1.9 min on 16 vCPUs (Intel Xeon).", "r²SCAN+rVV10 single point with independent-particle optics (72 atoms, 24 k-points, 1 k-point for the optics, 104 empty bands): 59 s on 16 vCPUs (Intel Xeon).", "Together these used 62 vCPU-minutes."]}}